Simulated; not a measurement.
{"formula": "HfMn2Pd8", "space_group": "C2/m", "property": "relaxed structure and formation energy", "method": {"name": "r²SCAN", "program": "dft", "known_error": "On magnetic metals in our tests, it missed measured formation enthalpies by 0.08 eV per atom and volumes by 2% on average. Its competing phases and elements may have used any of our builds. Put on one zero, their energies agreed within 0.13 meV per atom in nine of ten, but about one magnetic run in fifty ended in another state."}, "notes": ["A learned potential took the relaxation's first steps, and DFT finished it. No distortion of lower symmetry was looked for, except any that an order of spins or orbitals brings, so the crystal may be unstable against one.", "The values with spin–orbit coupling rest on a further run, with no atom moved and the spins started along c. All the others leave it out.", "The hull is built from a list of measured and predicted phases of these elements, in the same method. Most of those were relaxed by a learned potential and then loosely by DFT, which in a few left the potential's cell as it was.", "In our tests the cohesive energies of 22 transition metals missed by 0.4 eV per atom on average, and a compound carries its elements' errors in proportion.", "The states at the Fermi level are averaged over about 0.1 eV.", "A label such as Pd1 counts that element's sites, in the structure's order.", "The formation energy is relative to hcp Hf, antiferromagnetic δ-Mn (lower in r²SCAN than its usual form) and fcc Pd (ferromagnetic in r²SCAN, unlike the real metal; the moments lower that metal by about 10 meV per Pd atom).", "Our list of phases has no other structure of this formula, so none was compared.", "r²SCAN can give a metal moments that are too large, or that the real one lacks, and can choose the wrong order."], "values": {"formation_energy_eV_per_atom": -0.54, "energy_above_hull_meV_per_atom": 47, "cohesive_energy_eV_per_atom": 4.69, "band_gap_eV": 0.0, "states_at_fermi_level_per_eV_per_atom": 0.44, "unenhanced_sommerfeld_coefficient_mJ_per_K2_per_mol_of_atoms": 1.05, "density_g_per_cm3": 11.25, "volume_Å3_per_atom": 15.29, "magnetic_order": "antiferromagnetic", "kind_of_order_is_decided_in_this_method": true, "net_moment_μB_per_formula_unit": 0.0, "formation_energy_with_spin_orbit_eV_per_atom": -0.538, "band_gap_with_spin_orbit_eV": 0.0, "states_at_fermi_level_with_spin_orbit_per_eV_per_atom": 0.45, "dimensions_of_bonding": 3, "is_polar": false, "nearest_neighbours_Å": {"Mn–Pd": 2.67, "Hf–Pd": 2.75}, "neighbours": {"Hf": "12 Pd at 2.75 to 2.82 Å [cuboctahedron]", "Mn": "10 Pd at 2.67 to 2.79 Å and 2 Mn at 2.92 Å [cuboctahedron]", "Pd1": "3 Mn (2 at 2.73 and 1 at 2.77 Å), 8 Pd at 2.78 to 2.90 Å and 1 Hf at 2.79 Å [cuboctahedron]", "Pd2": "3 Mn (1 at 2.67 and 2 at 2.79 Å), 1 Hf at 2.75 Å and 8 Pd at 2.76 to 2.80 Å [cuboctahedron]", "Pd3": "3 Mn (2 at 2.75 and 1 at 2.76 Å), 7 Pd (3 at 2.78, 3 at 2.79 and 1 at 2.82 Å) and 2 Hf at 2.82 Å [cuboctahedron]", "Pd4": "1 Mn at 2.73 Å, 9 Pd at 2.74 to 2.83 Å and 2 Hf at 2.81 Å [cuboctahedron]"}, "shortest_distances_of_other_pairs_Å": {"Hf–Mn": 3.89, "Hf–Hf": 3.99}, "lowest_mixture_of_other_formulas": [{"formula": "Hf2MnPd9", "space_group": "P4/mmm", "share_of_atoms": 0.545, "formation_energy_eV_per_atom": -0.727, "structure_is_from": "Alexandria"}, {"formula": "MnPd2", "space_group": "Pnma", "share_of_atoms": 0.273, "formation_energy_eV_per_atom": -0.454, "structure_is_from": "the Materials Project"}, {"formula": "MnPd3", "space_group": "I4/mmm", "share_of_atoms": 0.182, "formation_energy_eV_per_atom": -0.364, "structure_is_from": "the Materials Project"}], "energy_above_that_mixture_meV_per_atom": 47}, "structure": {"cell": {"a": 14.096, "b": 3.994, "c": 6.226, "beta": 106.29}, "sites": [["Hf", "2a", 0, 0, 0], ["Mn", "4i", 0.2752, 0, 0.354], ["Pd", "4i", 0.0962, 0, 0.4577], ["Pd", "4i", 0.1817, 0, 0.9173], ["Pd", "4i", 0.3602, 0, 0.8109], ["Pd", "4i", 0.4557, 0, 0.2736]], "relaxed_in": "r²SCAN", "before_relaxation": {"source": "a calculated one from the Alexandria database", "space_group": "C2/m", "cell": {"a": 14.122, "b": 4.029, "c": 6.294, "beta": 106.65}, "sites": [["Hf", "2a", 0, 0, 0], ["Mn", "4i", 0.2757, 0, 0.3494], ["Pd", "4i", 0.0976, 0, 0.4578], ["Pd", "4i", 0.1808, 0, 0.9167], ["Pd", "4i", 0.3585, 0, 0.8069], ["Pd", "4i", 0.4562, 0, 0.2726]]}}, "run_times": {"relaxation_and_ground_state": ["The learned potential PET-OMat, first guess at the structure, which DFT may not use (11 atoms): 9 s on 4 vCPUs (AMD EPYC).", "r²SCAN single point (11 atoms, 72 k-points, spin-polarised): 22 s on 4 vCPUs (Intel Xeon).", "r²SCAN single point, 18 runs (spin-polarised): from 10 s (11 atoms, 336 k-points, light settings) to 83 s (22 atoms, 144 k-points, light settings) on 16 vCPUs, summing to 9.8 min.", "r²SCAN relaxation, 2 runs (spin-polarised): 23 s (11 atoms, 243 k-points, 4 steps) and 46 s (22 atoms, 120 k-points, 5 steps) on 16 vCPUs.", "r²SCAN single point with band energies (22 atoms, 280 k-points, bands at 218 k-points, spin-polarised): 2.2 min on 16 vCPUs (AMD EPYC).", "r²SCAN single point with density of states (22 atoms, 70 k-points, 560-point k-mesh for the density of states, spin-polarised): 35 s on 16 vCPUs (AMD EPYC).", "r²SCAN+SOC single point with density of states (22 atoms, 70 k-points, 560-point k-mesh for the density of states): 4.4 min on 16 vCPUs (AMD EPYC).", "Together these used 4.9 vCPU-hours."]}}